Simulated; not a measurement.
{"molecule": "Hf(CF3)(NMe2)3", "what": "The cross section and rate for the ionisation of tris(dimethylamido)(trifluoromethyl)hafnium by electrons, with its polarisability, in the gas", "formula": "C7H18F3HfN3", "ligands": {"CF3": "trifluoromethyl", "NMe2": "dimethylamido"}, "about": "Each species is calculated as one molecule in vacuum, in its lowest form found. Molecules are chosen to fill series, and some have never been made.", "series": ["The ions of Hf(NMe2)3X, in the gas", "The ions of Hf(CF3)X3, in the gas", "The ions of Hf(CF3)₄₋ₙ(NMe2)ₙ, in the gas"], "method": {"structure": "The lowest form found of the neutral, a singlet, from starts that the learned potential OrbMol-v2 proposed. It was relaxed in ωB97X-D3(BJ), in PySCF.", "cross_section": "The binary-encounter-Bethe (BEB) model of Kim and Rudd (Phys. Rev. A 50, 3954), a formula with no fitted constant, on the binding and kinetic energies of Hartree–Fock orbitals from PySCF 2.15.1. Those are in def2-TZVP. The level with the largest share (52%) of the orbital that ωB97X-D3(BJ)'s ion lacks is moved to ωB97M-V's vertical ionisation energy, as is any that lies above that, and the others keep Hartree–Fock's energies, which are often too deep. The rates depend strongly on those levels, so they're rougher than the peak. It's the total over all the ions that a collision gives, but leaves out excitation followed by autoionisation. Orbitals of like energies are listed together. Atoms beyond Ne have that basis uncontracted, and SBKJC core potentials, after Huo and Kim (Chem. Phys. Lett. 319, 576). Ionisation from those cores is left out.", "on_G₀W₀'s_levels": "The same sum, on ωB97X-D3(BJ)'s orbitals in that basis, with their binding energies from PySCF's G₀W₀ (density-fitted, by analytic continuation), and with no level moved. Each estimates a band of the photoelectron spectrum, without spin–orbit coupling, though beyond about 20 eV a real band often breaks up into satellites. Levels that DFT puts deeper than 40 eV only keep DFT's energies, and are marked so. A level's make-up is Löwdin's, in the free atoms' orbitals.", "dipole_and_polarisability": "ωB97M-V without its VV10 term, in PySCF, with all electrons in x2c-TZVPPall and diffuse functions. The polarisability is the electronic part alone, from the dipole in small static fields."}, "checks_against_measurements": ["On 1 measured peak cross section of a transition metal's compound, BEB on Hartree–Fock's levels is off by 0.30 Å² (2.0%), but that is too few to judge. BEB on G₀W₀'s levels is off by 9.7%.", "The rates, and the cross sections away from the peak, aren't checked.", "On 23 measured first photoelectron bands of transition metals' compounds (mostly closed shells), G₀W₀ is off by a mean of 0.25 eV (2.6%) and at most 0.7 eV, which passes the limit of 5% that was set beforehand. Their deeper levels aren't checked.", "On 16 measured polarisabilities (of hydrides, halides, three metallocenes and OsO4), ωB97M-V is off by a mean of 0.31 Å³ (3.6%), which passes the limit of 6% that was set beforehand, as do its trends. It had no case like this one, so this counts as unchecked."], "vertical_ionisation_energy_eV": {"ωB97M-V": 8.41, "PBE0-D3(BJ)": 7.91, "r²SCAN-D4": 7.54, "B2GP-PLYP-D3(BJ)": 8.39}, "Hartree–Fock_orbitals_[binding_eV,kinetic_eV,electrons]": [[9.7, 39.5, 2], [9.8, 39.1, 4, "moved to the ionisation energy"], [11.7, 60.0, 2], [12.8, 41.3, 6], [14.2, 33.7, 6], [15.0, 27.6, 6], [16.4, 93.6, 2], [16.5, 37.1, 6], [16.7, 80.8, 4], [17.0, 26.3, 2], [17.1, 30.8, 8], [17.8, 28.7, 2], [18.0, 83.3, 4], [20.3, 65.5, 2], [20.6, 75.0, 4], [22.7, 39.9, 6], [24.7, 77.9, 2], [26.1, 36.7, 6], [32.2, 47.2, 6], [42.9, 105.7, 4], [44.8, 44.0, 6], [45.3, 88.8, 2], [81.2, 33.1, 2], [307.0, 436.1, 14], [422.8, 601.9, 6], [715.3, 1013.4, 6]], "BEB_cross_section_Å²": {"10 eV": 0.608, "12 eV": 1.58, "15 eV": 3.55, "20 eV": 9.02, "30 eV": 18.7, "50 eV": 27.6, "70 eV": 30.2, "100 eV": 30.2, "200 eV": 25.0, "500 eV": 15.2, "1000 eV": 9.33}, "its_peak": {"eV": 84, "Å²": 30.5}, "BEB_rate_coefficient_for_Maxwellian_electrons_m³_per_s": {"kT = 2 eV": {"value": 8.5e-16, "with_the_methods'_highest_and_lowest_ionisation_energies": [8.5e-16, 1.3e-15]}, "kT = 3 eV": {"value": 5.8e-15, "with_the_methods'_highest_and_lowest_ionisation_energies": [5.8e-15, 7.6e-15]}, "kT = 5 eV": {"value": 3.5e-14, "with_the_methods'_highest_and_lowest_ionisation_energies": [3.5e-14, 4.1e-14]}, "kT = 10 eV": {"value": 1.9e-13, "with_the_methods'_highest_and_lowest_ionisation_energies": [1.9e-13, 2e-13]}}, "on_G₀W₀'s_levels": {"G₀W₀_levels_[binding_eV,kinetic_eV,electrons,make-up]": [[8.7, 40.7, 4, "65% N 2p"], [8.8, 40.1, 2, "62% N 2p"], [10.1, 64.0, 2, "38% F 2p, 24% C 2p"], [11.5, 42.9, 6, "43% N 2p, 21% C 2p"], [13.2, 33.9, 2, "53% C 2p, 35% H 1s"], [13.4, 38.2, 4, "49% C 2p, 31% H 1s"], [13.8, 95.4, 2, "100% F 2p"], [14.1, 28.4, 2, "59% C 2p, 37% H 1s"], [14.2, 57.7, 8, "45% F 2p, 31% C 2p"], [15.3, 34.0, 6, "49% C 2p, 27% N 2p"], [15.4, 83.9, 4, "98% F 2p"], [15.6, 26.9, 2, "52% C 2p, 25% H 1s"], [15.7, 29.2, 8, "50% C 2p, 24% H 1s"], [16.3, 32.0, 2, "44% C 2p, 21% N 2p"], [17.5, 57.7, 2, "59% F 2p, 28% C 2p"], [18.4, 76.5, 4, "77% F 2p"], [20.1, 41.0, 6, "32% H 1s, 22% C 2s"], [21.8, 81.9, 2, "59% F 2p, 20% C 2s"], [23.1, 37.9, 6, "47% C 2s, 31% H 1s"], [27.3, 47.8, 6, "41% N 2s, 27% C 2s"], [36.4, 106.3, 4, "84% F 2s"], [38.7, 90.7, 2, "71% F 2s"], [40.4, 42.8, 6, "96% Hf 5p", "DFT's"], [72.5, 33.5, 2, "96% Hf 5s", "DFT's"], [280.9, 435.6, 14, "99% C 1s", "DFT's"], [391.8, 601.4, 6, "100% N 1s", "DFT's"], [673.5, 1012.8, 6, "100% F 1s", "DFT's"]], "BEB_cross_section_Å²": {"10 eV": 0.593, "12 eV": 1.81, "15 eV": 4.52, "20 eV": 11.6, "30 eV": 22.6, "50 eV": 32.2, "70 eV": 34.8, "100 eV": 34.5, "200 eV": 28.3, "500 eV": 17.0, "1000 eV": 10.4}, "its_peak": {"eV": 80, "Å²": 35.0}, "BEB_rate_coefficient_for_Maxwellian_electrons_m³_per_s": {"kT = 2 eV": 9.8e-16, "kT = 3 eV": 7e-15, "kT = 5 eV": 4.4e-14, "kT = 10 eV": 2.3e-13}, "agreement": "Its first level, at 8.63 eV, is 3% above ωB97M-V's vertical ionisation energy. Its peak is 15% above that on Hartree–Fock's levels, and its rate at kT = 3 eV is 22% above theirs."}, "in_ωB97M-V": {"dipole_moment_D": 4.69, "mean_polarisability_Å³": 24.0}, "atoms_in_ωB97X-D3(BJ)_Å": "Hf 0.000 0.000 0.000; F 1.173 2.466 1.585; C 1.066 1.106 1.765; F 2.354 0.678 1.989; F 0.431 0.959 2.976; C -0.603 -3.091 0.674; N 0.253 -1.971 0.356; C 1.667 -2.314 0.297; H -1.656 -2.771 0.704; H -0.352 -3.531 1.659; H -0.519 -3.896 -0.081; H 1.884 -3.055 -0.496; H 2.278 -1.415 0.081; H 2.035 -2.716 1.259; C 1.769 0.010 -2.691; N 0.934 0.618 -1.680; C 0.712 2.042 -1.883; H 2.772 0.477 -2.727; H 1.901 -1.063 -2.484; H 1.322 0.105 -3.700; H 1.659 2.613 -1.880; H 0.092 2.462 -1.066; H 0.183 2.251 -2.833; C -2.554 0.090 1.303; N -1.937 0.565 0.073; C -2.834 1.324 -0.770; H -1.818 -0.460 1.922; H -3.397 -0.601 1.108; H -2.926 0.923 1.927; H -2.314 1.654 -1.682; H -3.218 2.224 -0.251; H -3.708 0.721 -1.081", "run_times": ["ωB97X-D3(BJ) relaxations of a neutral species, with its vibrations, and its single points in four functionals and with spin–orbit coupling, and its ions at that structure, its Hartree–Fock orbitals and its dipole in small fields, in PySCF (32 atoms): 3,278 s on 16 vCPUs (AMD EPYC).", "ωB97X-D3(BJ) single points of a neutral and its cation, with the neutral's Hartree–Fock orbitals and G0W0 levels, in PySCF (32 atoms): 881 s on 32 vCPUs (AMD EPYC)."]}